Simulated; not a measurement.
{"formula": "In4AsP3", "space_group": "P-43m", "property": "point defect", "of": {"defect": "S on P's site"}, "method": {"name": "r²SCAN+rVV10 supercell at one k-point, searched from several starting structures in PBEsol, corrected for its size, and set against HSE06's band edges, with the energies of the states that are stable or nearly so from a larger supercell of 96 atoms", "program": "VASP 6.6.1, with our DFT code for the band edges and the permittivity, and pydefect 0.10.1 for the correction", "known_error": "Twenty donors' levels were 0.15 eV from measured ones on average, but the seven deeper than 0.1 eV were 0.4 off and the worst 1.4; formation energies were 0.5 eV off for Schottky and Frenkel pairs, nearly all in halides, and a like calculation of neutral oxygen vacancies was 0.8 eV off; those tests had no larger supercell."}, "notes": ["Charges from +3 to −1 were calculated, in a supercell of 48 atoms whose images lie 10.3 Å apart. There, at one mean-value k-point, away from Γ, VASP relaxed 14 defect structures with PBEsol, and then, with r²SCAN+rVV10, the best at each charge that the defect held. A relaxation stops, often at its first step in the second functional, once it is predicted to gain under 4 meV more in the first or 8 meV in the second, and that gain is counted. One that runs out of steps may have up to 50 meV left. The size correction (after Kumagai and Oba) uses a static permittivity of 13.1.", "A DX centre isn't ruled out, since the search has missed that deep state of charge −1 in other such donors. Only the nearest neighbours are listed, so longer bonds may be left out."], "caution": "Some of these results are doubtful; see the notes after them.", "structure": {"cell": {"a": 5.934}, "sites": [["In", "4e", 0.2539, 0.2539, 0.2539], ["As", "1a", 0, 0, 0], ["P", "3c", 0, 0.5, 0.5]], "relaxed_in": "r²SCAN+rVV10", "starting_structure": "an ordered model of a disordered alloy, made by putting other elements into a structure from the Materials Project or the Crystallography Open Database and relaxing it with the learned potential PET-OMat"}, "values": {"host_band_gap_eV": 1.14, "stable_charges": [1, 0], "further_charges_may_be_stable": true, "transition_levels": [{"charges": "+1/0", "above_valence_band_eV": 1.14, "below_conduction_band_eV": 0.01, "kind": "shallow donor"}], "formation_energy_with_fermi_level_at_valence_band_top_eV": {"+1": -0.66, "0": 0.47}, "formation_energy_with_fermi_level_in_mid_gap_eV": -0.09, "growth_for_these_energies": {"favours_the_defect": "most", "chemical_potentials_from_elements_at_0_K_eV": {"S": -1.04, "P": -0.33}, "in_equilibrium_with": ["solid InAs from the Materials Project", "solid InS from the Materials Project"]}}, "ground_state": {"method": "r²SCAN+rVV10", "program": "our DFT code", "energy_above_hull_meV_per_atom": 4, "magnetic_order": "none"}, "notes_on_the_results": {"notes": ["Aligned by the mean electrostatic potential, HSE06's valence-band top lies 0.21 eV below r²SCAN+rVV10's, and its conduction-band bottom 0.13 eV above r²SCAN+rVV10's, whose gap is 0.81 eV with the supercell's settings. Unless it is said below, a deep level stays put while those edges move, so its depth changes by that edge's shift.", "With r²SCAN+rVV10, VASP also relaxed the states that are stable or nearly so in a larger supercell, of 96 atoms whose images lie 14.5 Å apart, and corrected them likewise. That changed their energies by 0.00 eV at +1. The results include those changes, while the structures and any other state's energy are the first cell's. Counting from the valence-band top, the first cell alone gave (+1/0) shallow, under 0.01 eV from the conduction-band bottom by a hydrogen-like model.", "The level (+1/0) is shallow: no deeper state of its electron was found by a search that began in PBEsol, and a hydrogen-like model with a calculated band mass of 0.083 free-electron masses binds it by under 0.01 eV.", "At a charge of +1, it has 4 In at 2.64 Å, where P had 4 In at 2.56 Å.", "These energies put the crystal 4 meV per atom above its competing phases of other formulas, which is within the functional's error, so it is taken as level with them, which narrows the chemical potentials' range or fixes them.", "With the Fermi level at the valence-band top, the formation energy is 2.15 eV at a charge of +3 and 2.92 eV at −1. By these runs those charges are never stable, and in a larger cell the defect may not keep them.", "With the Fermi level less than 0.66 eV above the valence-band top its energy is below zero, so it would form until it had pushed the Fermi level back.", "The remaining notes are on the crystal's structure and ground state.", "At its size, the gap in r²SCAN+rVV10 is typically 20 to 40% too narrow, by our tests, and can be under half the real one."]}, "run_times": {"this_property": ["Our DFT code, r²SCAN single point, 2 runs (8 atoms): 5 s (54 k-points) and 9 s (256 k-points) on 4 vCPUs (AMD EPYC).", "Our DFT code, r²SCAN single point with band energies, 3 runs (8 atoms): from 7 s (108 k-points, bands at 3 k-points) to 14 s (108 k-points, bands at 51 k-points) on 4 vCPUs (AMD EPYC), summing to 28 s.", "Our DFT code, HSE06 single point (8 atoms, 5×5×5 k-mesh): 20 s on 16 vCPUs (AMD EPYC).", "Our DFT code, r²SCAN DFPT Γ-point phonons, permittivity and Born charges with their ground state (8 atoms, 108 k-points, 108-point k-mesh for the density and further k-points of its own for the field's response): 34 s on 16 vCPUs (AMD EPYC).", "pydefect, finite-size charge corrections, 15 runs: 2 to 4 s each on 4 vCPUs, summing to 34 s.", "Its runs, timed or not, include those on the perfect crystal, and any on an element, but not those behind its hull of competing phases."]}}